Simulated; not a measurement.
{"formula": "TiCoIr2", "space_group": "P4/mmm", "property": "optical response and colour of a metal", "method": {"name": "r²SCAN", "program": "dft", "known_error": "In our tests on 21 metals, its reflectance near 633 nm missed the measured one by 4 percentage points in the median, but by 19 to 28 in copper, TiN and AuAl₂, and in an earlier test by 38 in VN."}, "notes": ["The spectrum is that of independent particles, without local fields or spin–orbit coupling. The free electrons' damping isn't calculated, but taken as 0.1 eV. The transitions between bands are smeared by 0.1 eV, and their lifetimes, which would smooth peaks and dips, are left out.", "A reflectance is a flat surface's at normal incidence, and the colour is that of its mirror reflection in daylight. They and ε are means over polarisations. The film is free-standing and has that mean ε, and the sunlight is AM1.5G. The sphere is far smaller than the wavelength, and a value for a range is a mean over photon energy. The dip is the lowest clear local minimum from 390 to 750 nm, and its place is only rough.", "These are the figures of the magnetic order that is given, and can change much with that order. The plasma energy and colour can be far off if the moments are false.", "The lowest plasmon is taken as the first energy at which ε₁ rises through zero with an ε₂ under 2, or under 5 if that zero is sharp.", "The remaining notes are on the crystal's structure and ground state.", "r²SCAN puts the magnetic metals Cr, Fe and Co too low in energy beside many of their compounds, so one that has been made can seem unstable, most of all where that element is among its competing phases.", "r²SCAN can give a metal moments that are too large, or that the real one lacks, and can choose the wrong order."], "values": {"unscreened_plasma_energy_of_free_electrons_eV": 4.68, "least_unscreened_plasma_energy_over_polarisations_eV": 4.57, "polarisation_of_plasmon_and_onset": "none, as they are those of the mean ε", "lowest_plasmon_eV": null, "interband_onset_eV": null, "reflectance_percent": {"450 nm": 64, "550 nm": 59, "633 nm": 56, "650 nm": 56}, "permittivity_at_633_nm": {"ε1": 11, "ε2": 30}, "dip_in_reflectance": {"wavelength_nm": 630, "reflectance_percent": 56}, "interband_ε2": {"0.5 eV": 85, "0.75 eV": 58, "1 eV": 40, "1.25 eV": 31, "1.5 eV": 32, "2 eV": 29, "3 eV": 33, "5 eV": 8.8}, "colour_CIELAB": {"L*": 81, "a*": -1, "b*": -5, "C*": 5}, "sunlight_absorbed_by_an_opaque_piece_percent": 37, "daylight_through_a_10_nm_film_percent": 12, "width_of_hyperbolic_range_eV": 0.0, "absorption_of_a_small_sphere_in_water_um2_per_um3": {"400 to 700 nm": 6.8, "700 to 1350 nm": 4.0}, "mean_interband_ε2_from_800_to_2500_nm": 46}, "structure": {"cell": {"a": 3.857, "c": 3.638}, "sites": [["Ti", "1a", 0, 0, 0], ["Co", "1c", 0.5, 0.5, 0], ["Ir", "2e", 0, 0.5, 0.5]], "relaxed_in": "r²SCAN", "starting_structure": "a calculated one from the Alexandria database"}, "ground_state": {"method": "r²SCAN", "program": "dft", "energy_above_hull_meV_per_atom": 38, "magnetic_order": "antiferromagnetic"}, "notes_on_the_results": {"notes": ["The free electrons' plasma energy is 4.68 eV (4.6 across c and 4.9 along c). The mean ε₁ first rises through zero at 1.21 eV, but with an ε₂ of 33 that is too damped to count as a plasmon. The mean ε has no plasmon up to 24 eV.", "Up to 8 eV, the mean ε₂ of the transitions between bands has a local peak of 41 at 2.5 eV. It is already over 1 at 0.3 eV, the lowest energy that is looked at, so no onset is given.", "The absorption of a small sphere of it in water has no strong, clear peak between 0.5 and 5 eV, but rises to 55 μm² per μm³ by 5 eV. The sphere's plasmon needs ε₁ near −3.5 and a small ε₂.", "From 0.73 eV to 0.85 eV, ε₁ is negative for one polarisation and positive for another, and that is the widest of several such stretches. But to count as hyperbolic it has to be larger in size than ε₂ in both, and no such range is 0.05 eV wide. Within that stretch it comes nearest at 0.80 eV, where ε is −32 + 57i across c and 4.3 + 65i along c."]}, "run_times": {"this_property": ["r²SCAN single point with independent-particle optics (8 atoms, 784 k-points, 392-point k-mesh for the optics, 141 bands, k·p interpolation between the k-points, spin-polarised): 2.6 min on 4 vCPUs (AMD EPYC)."]}}